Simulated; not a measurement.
{"what": "The passage of one P atom through monolayer 1H-MoS₂ with one S vacancy in the upper face.", "series": ["Non-metal atoms through monolayer 1H-MoS₂ with one S vacancy in the upper face (the atom changes)", "P atoms through openings in monolayer 1H-MoS₂ (the opening changes)", "P atoms through sheets with one chalcogen vacancy in the upper face (the sheet changes)"], "method": "Plane-wave PAW DFT in VASP 6.6.1, with Gaussian smearing of 0.01 eV, and a correction of the energy for the cell's dipole. Structures, and every value that names no other method, are from r²SCAN+rVV10 on Γ alone, at its own lattice constant. Structures, paths and vibrations are on quicker settings (450 eV, coarser grids and softer datasets), and the values under energies are single points at 500 eV. At each minimum and top the next lower total moment was tried too. So was the next higher, if the free guest and the empty sheet have that much, if moments were opposed, or if the gap for turning a spin was under 1.2 eV. Where a low-lying state had two or more unpaired electrons on separate atoms, one start with those opposed was tried as well. The values of HSE06+D3(BJ), rev-vdW-DF2, RPBE+D3(0) are single points at those structures, from r²SCAN+rVV10's lowest spin state and any of another total within 0.4 eV, and not their own minima or saddles. D3 is added by the library dftd3, with no three-body term. Each value under energies includes the change that r²SCAN+rVV10 gave on a shifted 2×2 k-mesh. The periodic cell is neutral, with one guest, and the sheet free-standing, with no substrate or field. Spin is collinear, with no spin–orbit coupling. Energies are static, with no zero-point or thermal terms, except where they say so.", "search": "The learned potential PET-MAD-S 1.6 proposed the structures: it dropped the atom on up to ten spots of each face (or of one, where they're alike) and put it at 16 random places in the sheet, all within 2.4 Å of the defect's middle, and relaxed 13 ways through, of which 3 had their minima relaxed in DFT. The minima and tops given here were then relaxed in r²SCAN+rVV10, with every atom free and the cell fixed, by our own optimiser. A hop's images were roughly relaxed across it, each with a spring to its proposed place, and its saddle was then converged with no spring. A saddle's order was tested only in the guest's own vibrations. The atom was also dropped into the widest channel in r²SCAN+rVV10 itself, and straight over the potential's best landing if that lay within the sheet and no other drop had reached it. The path is the lowest over all those hops, which may be joined through copies by symmetry. Hops that looked far lower than the highest weren't climbed. No path was tried on which the atom stays behind in place of one of the sheet's, or carries one away, so a lower route may exist.", "lab_check": "This kind missed its only measured barrier: r²SCAN+rVV10 gives 4.2 eV for H through flat graphene, four times the 1.0 eV that one lab infers for it (Sun et al., arXiv:1912.09220), perhaps of another process. H's binding to graphene is within 3% of a value inferred from its lifetime on graphite, and Si's bond in graphene's vacancy within 4% of its imaged length. Six of seven observed sites or moments are right. The exception is H on h-BN, which is seen on B in a thin film, and here rests unbonded. Nothing is checked for the chalcogenides, or for a barrier at a defect.", "known_errors": "The search can miss a lower path or minimum. Two random cases that were searched again, harder and from another seed, gave the same within 1 meV, which is too few to say how often. The cell's size is still untested for atoms. The other functionals are at the main one's lattice constant, so part of their spread is strain. In graphene and h-BN, RPBE gains about 0.8 eV for each Å by which the sheet's bonds lengthen in all, which can be most of a low barrier, and rev-vdW-DF2 a third of that. ", "definitions": "A minimum counts if the guest has pulled none of the sheet's atoms from its place and lies within 3.2 Å of the defect's axis, or else only where no other was found. A landing is the lowest such one that an atom dropped from that side relaxed into, which can lie within the sheet, or any lower one on the paths at over 2.1 Å from the middle on that side, if the way from there has the same top. A barrier is the path's top over that landing, so it leaves out the energy to get away again afterwards. The binding energy is the free atom's and the empty sheet's, less that of the deepest minimum that counts, which needn't lie on the path. A height is over the sheet's middle plane, as that lies about the atom.", "empty_sheet": {"cell": "Mo27S53", "lattice_constant_A": 3.176, "faces_are_alike": false, "widest_straight_channel_radius_to_the_nuclei_A": 1.77, "cell_moment_muB": 0, "gap_between_the_cells_levels_at_Γ_eV": {"r²SCAN+rVV10": 1.26, "HSE06+D3(BJ)": 1.72}, "about": "It was relaxed from the lowest form that an earlier search, in our DFT code, had found from starts near the plain cut. One whose atoms have hopped to other sites could be lower.", "largest_move_as_the_opening_relaxed_A": 0.1}, "free_atom_moment_muB": {"r²SCAN+rVV10": 3.0, "HSE06+D3(BJ)": 3.0, "rev-vdW-DF2": 3.0, "RPBE+D3(0)": 3.0}, "outcome": "In r²SCAN+rVV10 the top lies 0.5 eV over the free atom, so a landed atom leaves the sheet more easily than it passes, unless leaving has as high a barrier, which wasn't calculated. In r²SCAN+rVV10 the cell's moment is 1 μB at the upper landing and 3 at the top, so the barrier assumes that the spin changes freely on the way.", "energies": {"barrier_from_above_eV": {"r²SCAN+rVV10": 4.97, "HSE06+D3(BJ)": 5.2, "rev-vdW-DF2": 4.81, "RPBE+D3(0)": 4.73}, "barrier_from_below_eV": {"r²SCAN+rVV10": 1.35, "HSE06+D3(BJ)": 1.13, "rev-vdW-DF2": 1.23, "RPBE+D3(0)": 1.38}, "binding_energy_eV": {"r²SCAN+rVV10": 4.46, "HSE06+D3(BJ)": 5.0, "rev-vdW-DF2": 4.57, "RPBE+D3(0)": 4.25}, "top_over_the_free_atom_eV": {"r²SCAN+rVV10": 0.51, "HSE06+D3(BJ)": 0.2, "rev-vdW-DF2": 0.24, "RPBE+D3(0)": 0.48}, "deepest_minimum_over_an_adatom_on_the_perfect_sheet_eV": {"r²SCAN+rVV10": -3.67, "HSE06+D3(BJ)": -4.12, "rev-vdW-DF2": -3.62, "RPBE+D3(0)": -3.38}, "top_over_an_adatom_on_the_perfect_sheet_eV": {"r²SCAN+rVV10": 1.3, "HSE06+D3(BJ)": 1.08, "rev-vdW-DF2": 1.19, "RPBE+D3(0)": 1.35}}, "agreement": {"barrier_from_above": "The 4 functionals span 0.47 eV (9% of r²SCAN+rVV10's value), and agree on the sign.", "binding_energy": "The 4 functionals span 0.75 eV (17% of r²SCAN+rVV10's value), and agree on the sign.", "top_over_the_free_atom": "The 4 functionals span 0.31 eV (61% of r²SCAN+rVV10's value), and agree on the sign."}, "the_guest's_vibrations_per_cm": {"about": "Harmonic, and negative where imaginary. The sheet is held still, so the top's lowest, which is taken as the one along the path, can be real. Those under about 100, or 200 for H, are within the noise.", "at_the_landing_from_above": [330, 332, 339], "at_the_top": [111, 222, 360]}, "what_zero_point_energy_would_add_to_the_barrier_eV": -0.03, "rates": {"about": "Passages a second of an atom at the upper landing, by harmonic transition-state theory with no tunnelling: the prefactor times exp(−barrier/kT). The prefactor has only the guest's own vibrations and zero-point energy, with the sheet held still and soft or imaginary modes taken as at least 50 cm⁻¹, so it's rough, by a factor of ten or more. It leaves out getting away on the far side, and the atom's leaving, pairing or etching the sheet by easier ways.", "at_25_C": {"log10_of_the_prefactor_per_s": 13.2, "log10_of_the_rate_per_s": {"r²SCAN+rVV10": -70.8, "HSE06+D3(BJ)": -74.7, "rev-vdW-DF2": -68.1, "RPBE+D3(0)": -66.7}, "spread_in_decades": 7.9}, "at_400_C": {"log10_of_the_prefactor_per_s": 13.2, "log10_of_the_rate_per_s": {"r²SCAN+rVV10": -24.1, "HSE06+D3(BJ)": -25.8, "rev-vdW-DF2": -22.9, "RPBE+D3(0)": -22.3}, "spread_in_decades": 3.5}}, "landing_from_above": {"height_A": 1.49, "nearest_neighbours_A": {"Mo": [2.38, 2.38, 2.38]}, "moment_in_the_guest's_paw_sphere_muB": 0.19, "guest_bader_charge_e": -0.38, "largest_move_of_a_sheet_atom_A": 0.12, "cell_moment_muB": {"r²SCAN+rVV10": 1.0, "HSE06+D3(BJ)": 1.0, "rev-vdW-DF2": 1.0, "RPBE+D3(0)": 1.0}, "gap_between_the_cells_levels_at_Γ_eV": {"r²SCAN+rVV10": 0.31, "HSE06+D3(BJ)": 0.66}}, "landing_from_below": {"height_A": -3.6, "nearest_neighbours_A": {"S": [2.02]}, "moment_in_the_guest's_paw_sphere_muB": 0.41, "guest_bader_charge_e": 0.36, "largest_move_of_a_sheet_atom_A": 0.04, "cell_moment_muB": {"r²SCAN+rVV10": 1.0, "HSE06+D3(BJ)": 1.0, "rev-vdW-DF2": 1.0, "RPBE+D3(0)": 1.0}, "largest_opposed_moments_in_the_atoms'_spheres_muB": {"r²SCAN+rVV10": [0.25, -0.09], "HSE06+D3(BJ)": [0.26, -0.12]}, "gap_between_the_cells_levels_at_Γ_eV": {"r²SCAN+rVV10": 0.43, "HSE06+D3(BJ)": 0.83}}, "top_of_the_path": {"height_A": -2.75, "nearest_neighbours_A": {"S": [2.04], "Mo": [2.59]}, "moment_in_the_guest's_paw_sphere_muB": 0.36, "guest_bader_charge_e": 0.46, "largest_move_of_a_sheet_atom_A": 0.67, "sheet_bonds_opened": ["Mo–S from 2.37 to 2.97 Å"], "cell_moment_muB": {"r²SCAN+rVV10": 3.0, "HSE06+D3(BJ)": 3.0, "rev-vdW-DF2": 1.0, "RPBE+D3(0)": 1.0}, "gap_between_the_cells_levels_at_Γ_eV": {"r²SCAN+rVV10": 0.36, "HSE06+D3(BJ)": 0.99}, "energy_of_deforming_the_sheet_alone_eV": 1.7}, "path": {"about": "From above to below, in r²SCAN+rVV10 on the quicker settings and the coarser mesh. Energies count from the landing from above, and the images' include the smearing's entropy. Images are only roughly relaxed, on springs, and can lie a few per cent over a saddle. Of two humps in a hop that mirror each other only one was climbed.", "steps": [{"minimum_eV": 0.0, "height_A": 1.49, "nearest_neighbours_A": {"Mo": [2.38, 2.38, 2.38]}}, {"hop": "climbed", "top_eV": 4.76, "images_height_A": [1.49, 1.17, 0.72, 0.5, 0.07, -0.39, -0.8, -1.28, -1.51, -1.58], "images_eV": [0.0, 0.61, 2.34, 3.26, 3.88, 4.76, 4.34, 3.25, 2.46, 2.3], "images_cell_moment_muB": [1.0, 1.0, 1.0, 1.0, 1.0, 1.0, 1.0, 1.0, 1.0, 1.0]}, {"minimum_eV": 2.3, "height_A": -1.58, "nearest_neighbours_A": {"S": [1.95], "Mo": [2.36, 2.36, 2.43]}}, {"hop": "climbed", "top_eV": 4.69, "images_height_A": [-1.58, -1.57, -1.57, -1.54, -1.91, -2.26, -2.17], "images_eV": [2.3, 2.4, 2.89, 3.37, 4.4, 4.69, 4.62], "images_cell_moment_muB": [1.0, 1.0, 1.0, 1.0, 1.0, 1.0, 1.0]}, {"minimum_eV": 4.62, "height_A": -2.17, "nearest_neighbours_A": {"S": [2.0], "Mo": [2.44, 2.73]}}, {"hop": "climbed", "top_eV": 4.88, "images_height_A": [-2.17, -2.31, -2.5, -2.75, -2.74, -2.93, -3.18], "images_eV": [4.62, 4.68, 4.71, 4.88, 4.53, 4.13, 3.96], "images_cell_moment_muB": [1.0, 1.0, 1.0, 3.0, 3.0, 1.0, 1.0]}, {"minimum_eV": 3.96, "height_A": -3.18, "nearest_neighbours_A": {"S": [2.14, 2.14]}}, {"hop": "it gave no reliable top, but its images lie well under the highest hop's", "highest_image_eV": 4.41}, {"minimum_eV": 3.57, "height_A": -3.6, "nearest_neighbours_A": {"S": [2.02]}}], "crosses_this_far_from_the_axis_A": 0.2}, "structures": {"about": "Cartesian positions in Å, from r²SCAN+rVV10, of the guest and then of 24 of the sheet's atoms about its way.", "cell": [[14.29, 8.25, 0.0], [-14.29, 8.25, 0.0], [0.0, 0.0, 17.0]], "empty": ["Mo 3.14 -1.81 -0.03", "Mo 1.53 0.89 -0.08", "S 3.08 0.00 1.52", "S 3.17 0.02 -1.60", "Mo -1.53 0.89 -0.08", "S 0.00 0.00 -1.66", "S -1.54 2.67 1.52", "S -1.60 2.73 -1.60", "Mo 0.00 3.63 -0.03", "S 1.54 2.67 1.52", "S 1.60 2.73 -1.60", "Mo -1.58 -4.57 0.00", "S 0.00 -5.48 1.57", "S 0.00 -5.50 -1.55", "Mo -3.14 -1.81 -0.03", "S -1.54 -2.67 1.52", "S -1.56 -2.75 -1.60", "Mo 1.58 -4.57 0.00", "Mo 0.00 -1.77 -0.08", "S 1.54 -2.67 1.52", "S 1.56 -2.75 -1.60", "Mo -4.74 0.92 0.00", "S -3.08 0.00 1.52", "S -3.17 0.02 -1.60"], "landing_from_above": ["P 0.00 0.00 1.50", "Mo 3.19 -1.84 0.01", "Mo 1.61 0.93 0.01", "S 3.19 -0.01 1.56", "S 3.19 -0.01 -1.56", "Mo -1.61 0.93 0.01", "S 0.00 0.00 -1.55", "S -1.59 2.77 1.56", "S -1.58 2.77 -1.56", "Mo 0.00 3.68 0.01", "S 1.59 2.77 1.56", "S 1.58 2.77 -1.56", "Mo -1.60 -4.59 0.00", "S 0.00 -5.50 1.56", "S 0.00 -5.49 -1.56", "Mo -3.19 -1.84 0.01", "S -1.60 -2.76 1.56", "S -1.61 -2.75 -1.56", "Mo 1.60 -4.59 0.00", "Mo 0.00 -1.85 0.01", "S 1.60 -2.76 1.56", "S 1.61 -2.75 -1.56", "Mo -4.77 0.91 0.00", "S -3.19 -0.01 1.56", "S -3.19 -0.01 -1.56"], "landing_from_below": ["P -0.01 -0.04 -3.64", "Mo 3.15 -1.81 -0.03", "Mo 1.57 0.89 -0.06", "S 3.10 -0.01 1.54", "S 3.17 0.03 -1.59", "Mo -1.57 0.88 -0.06", "S 0.00 0.01 -1.62", "S -1.55 2.68 1.53", "S -1.61 2.73 -1.59", "Mo 0.00 3.63 -0.03", "S 1.55 2.68 1.53", "S 1.61 2.73 -1.59", "Mo -1.58 -4.57 0.00", "S 0.00 -5.48 1.56", "S 0.00 -5.50 -1.55", "Mo -3.14 -1.81 -0.04", "S -1.55 -2.67 1.52", "S -1.57 -2.76 -1.61", "Mo 1.58 -4.57 0.00", "Mo -0.01 -1.80 -0.09", "S 1.54 -2.67 1.52", "S 1.57 -2.76 -1.60", "Mo -4.75 0.91 0.00", "S -3.10 -0.01 1.54", "S -3.17 0.03 -1.60"], "top_of_the_path": ["P -0.01 -1.34 -2.84", "Mo 3.18 -1.82 -0.10", "Mo 1.53 0.95 -0.19", "S 3.03 0.00 1.46", "S 3.21 0.03 -1.64", "Mo -1.51 0.93 -0.18", "S 0.01 0.54 -2.06", "S -1.52 2.63 1.50", "S -1.65 2.82 -1.62", "Mo 0.00 3.64 -0.04", "S 1.53 2.64 1.50", "S 1.65 2.84 -1.62", "Mo -1.60 -4.61 0.00", "S 0.00 -5.48 1.58", "S 0.00 -5.56 -1.54", "Mo -3.18 -1.83 -0.10", "S -1.52 -2.65 1.41", "S -1.71 -2.89 -1.67", "Mo 1.59 -4.61 0.00", "Mo -0.02 -1.86 -0.31", "S 1.50 -2.64 1.40", "S 1.69 -2.86 -1.67", "Mo -4.73 0.92 0.00", "S -3.03 -0.01 1.46", "S -3.20 0.02 -1.64"]}, "run_times": ["r²SCAN+rVV10 relaxations of the perfect sheet's unit in VASP, at eight lattice constants (3 atoms): 1,317 s on 8 vCPUs (AMD EPYC).", "r²SCAN+rVV10 relaxation in VASP, with any trials of other spin states, 14 runs (80 to 81 atoms): 375 to 12,136 s each on 32 vCPUs (AMD EPYC, Intel Xeon).", "a search for resting places and paths, by the learned potential PET-MAD-S 1.6 (81 atoms): 891 s on 8 vCPUs (Intel Xeon).", "r²SCAN+rVV10 relaxation of one image across its path, in VASP, 66 runs (81 atoms): 2,077 to 11,672 s each on 16 vCPUs (AMD EPYC, Intel Xeon).", "r²SCAN+rVV10 search for the lowest crossing of two spin states, in VASP, 6 runs (81 atoms): 4,671 to 15,357 s each on 32 vCPUs (AMD EPYC, Intel Xeon).", "r²SCAN+rVV10 search for a saddle in VASP, with the guest's vibrations and any trials of other spin states there, 7 runs (81 atoms): 3,225 to 12,677 s each on 32 vCPUs (AMD EPYC, Intel Xeon).", "r²SCAN+rVV10 search for a saddle in VASP, which didn't settle, 4 runs (81 atoms): 3,594 to 5,681 s each on 32 vCPUs (AMD EPYC, Intel Xeon).", "single points in VASP, with any trials of other spin states, by r²SCAN+rVV10, rev-vdW-DF2, RPBE+D3(0), 4 runs (80 to 81 atoms): 4,031 to 22,367 s each on 16 vCPUs (AMD EPYC, Intel Xeon).", "single points in VASP, with any trials of other spin states, by r²SCAN+rVV10, HSE06+D3(BJ), 4 runs (80 to 81 atoms): 2,617 to 15,970 s each on 32 vCPUs (AMD EPYC, Intel Xeon).", "single points in VASP, with any trials of other spin states, by r²SCAN+rVV10, 2 runs (80 to 81 atoms): 2,519 to 4,180 s each on 16 vCPUs (AMD EPYC, Intel Xeon).", "the guest's vibrations by finite differences, in r²SCAN+rVV10, in VASP (81 atoms): 3,529 s on 16 vCPUs (AMD EPYC).", "single points in VASP, with any trials of other spin states, by r²SCAN+rVV10, rev-vdW-DF2, RPBE+D3(0) (1 atoms): 584 s on 8 vCPUs (AMD EPYC).", "single points in VASP, with any trials of other spin states, by r²SCAN+rVV10, HSE06+D3(BJ) (1 atoms): 415 s on 8 vCPUs (AMD EPYC).", "single points in VASP, with any trials of other spin states, by r²SCAN+rVV10 (1 atoms): 112 s on 8 vCPUs (AMD EPYC)."]}